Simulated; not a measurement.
{"formula": "GdAu2Zn3", "space_group": "P6/mmm", "property": "Mössbauer parameters", "of": {"nucleus": "155Gd"}, "method": {"name": "r²SCAN", "program": "dft", "known_error": "In our tests its isomer shifts missed 17 measured ones by 0.02 mm/s on average, of a range of 0.7."}, "notes": ["The parameters are for atoms at rest. Velocities are for the γ ray of 86.5 keV. The coupling is eQVzz, for the ground level's tabulated quadrupole moment Q of +1270 mb (Stone, IAEA, INDC(NDS)-0833, 2021).", "The isomer shift is against a source in SmPd₃, from the density at the nucleus by a straight line that is fitted to the measured shifts of 17 sites. Thirteen of those sites are in closely related silicides, and none is in an oxide. In our tests on three metals, Vzz was 0.4 to 1.6 times the measured one.", "Spin–orbit coupling is left out, which can move the gradients at and beside Gd and Au. In our tests it moved some heavy elements' by next to nothing, and Bi's in Bi₂Se₃ by over half.", "The gradients are those of the magnetic state, whose order, uneven filling of the orbitals or slight distortion can give a site a gradient or an asymmetry that the structure's symmetry forbids.", "The remaining notes are on the crystal's structure and ground state.", "r²SCAN can choose the wrong magnetic order in a metal."], "caution": "The crystal's structure or ground state is in some doubt; see the notes after the results.", "structure": {"cell": {"a": 5.331, "c": 4.419}, "sites": [["Gd", "1a", 0, 0, 0], ["Au", "2c", "1/3", "2/3", 0], ["Zn", "3g", 0.5, 0, 0.5]], "relaxed_in": "r²SCAN", "starting_structure": "a calculated one from the Open Quantum Materials Database"}, "values": {"sites": {"Gd": {"isomer_shift_mm_per_s": 0.51, "quadrupole_coupling_mm_per_s": 6.05, "Vzz_1e21_V_per_m2": 13.7, "asymmetry": 0, "Vzz_axis": "along c"}}}, "ground_state": {"method": "r²SCAN", "program": "dft", "energy_above_hull_meV_per_atom": 0, "magnetic_order": "ferromagnetic", "kind_of_order_is_decided_in_this_method": false}, "notes_on_the_results": {"notes": ["No hyperfine field is given, since in our tests at Eu and Gd its contact part was 3 to 8 times the whole measured field.", "The remaining notes are on the crystal's structure and ground state.", "The magnetic order is undecided, since the lowest states are too close to rank with confidence."]}, "run_times": {"this_property": ["r²SCAN single point with electric field gradients, 2 runs (6 atoms, spin-polarised): 58 s (2,160 k-points) and 1.9 min (4,864 k-points) on 16 vCPUs (Intel Xeon)."]}}